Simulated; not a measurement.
{"series": "Loss of a proton from Pd(II) with 1 × L, at a net charge of 0", "what_changes": "the ligand L", "about": "These values are gathered from the members' own records, and the series may have further members that aren't given here. A pair of members is compared in the methods that have both. The methods disagree on it if two put it in opposite orders, each by more than any stated margin, and it's otherwise too close to tell if one is within that margin. Signs are counted likewise. A percentage is null where the mean size is within the margin. Agreement between methods doesn't show that they're right.", "quantities": [{"quantity": "pKa, with 12 outer waters", "methods_and_checks": ["Single points in def2-TZVPD and SMD water, with any CCSD(T) in a local approximation (DLPNO) and near its basis limit, on B3LYP-D4's structures and vibrations of the lowest forms that a learned potential proposed, at 25 °C. Any CCSD(T) has ωB97M-V's outer waters. All methods share their arrangements, which scatter by about 6 kJ/mol a solute, so small differences between members may be chance. Against 183 pKa values of complexes and oxoacids that were measured, or follow from measured constants, ωB97M-V's values with 12 outer waters were 1.6 powers of ten off on average (26% of their mean size), with a mean error of −0.3. The other methods' average misses were: PBE0-D3(BJ) 2.2, r²SCAN-D4 2.6, CCSD(T) 2.1 (on 81). Between like-charged cases that differ only in the ion or the ligand, the 1548 changes were off by 55% of their measured mean size, and 90% of the 1221 of a power of ten or more had the right sign. Within one oxidation state, the 563 changes were off by 80% of their measured mean size, and 85% of the 362 of a power of ten or more had the right sign. The check of ωB97M-V, whose marks were 2 powers of ten, 50% and 85%, was missed. "], "members": [{"member": "malonate", "note": "[Pd(C₃H₂O₄)(H₂O)₂] ⇌ [Pd(C₃H₂O₄)(OH)(H₂O)]⁻ + H⁺.", "ωB97M-V": 5.7, "PBE0-D3(BJ)": 4.8, "r²SCAN-D4": 3.7, "CCSD(T)": 6.5}, {"member": "oxalate", "note": "[Pd(C₂O₄)(H₂O)₂] ⇌ [Pd(C₂O₄)(OH)(H₂O)]⁻ + H⁺.", "ωB97M-V": 7.9, "PBE0-D3(BJ)": 6.8, "r²SCAN-D4": 6.8, "CCSD(T)": 8.9}, {"member": "sulfate", "note": "[Pd(SO₄)(H₂O)₃] ⇌ [Pd(SO₄)(OH)(H₂O)₂]⁻ + H⁺.", "ωB97M-V": 7.2, "PBE0-D3(BJ)": 7.4, "r²SCAN-D4": 6.0, "CCSD(T)": 7.4}], "agreement": {"margin": 0.5, "all methods": {"on_each_member's_sign": {"agree": 3, "disagree": 0}, "on_each_pair's_order": {"agree": 2, "disagree": 1}}, "PBE0-D3(BJ) against ωB97M-V": {"on_each_member's_sign": {"agree": 3, "disagree": 0}, "on_each_pair's_order": {"agree": 2, "disagree": 1}, "mean_difference": -0.6, "mean_absolute_difference_as_percent_of_the_mean_size": 10.6, "mean_absolute_difference_in_changes_between_members_as_percent_of_their_mean_size": 59.1}, "r²SCAN-D4 against ωB97M-V": {"on_each_member's_sign": {"agree": 3, "disagree": 0}, "on_each_pair's_order": {"agree": 3, "disagree": 0}, "mean_difference": -1.43, "mean_absolute_difference_as_percent_of_the_mean_size": 20.7, "mean_absolute_difference_in_changes_between_members_as_percent_of_their_mean_size": 40.9}, "CCSD(T) against ωB97M-V": {"on_each_member's_sign": {"agree": 3, "disagree": 0}, "on_each_pair's_order": {"agree": 3, "disagree": 0}, "mean_difference": 0.667, "mean_absolute_difference_as_percent_of_the_mean_size": 9.6, "mean_absolute_difference_in_changes_between_members_as_percent_of_their_mean_size": 36.4}}}, {"quantity": "pKa, with no outer waters", "methods_and_checks": ["Single points in def2-TZVPD and SMD water, with any CCSD(T) in a local approximation (DLPNO) and near its basis limit, on B3LYP-D4's structures and vibrations of the lowest forms that a learned potential proposed, at 25 °C. Each species' form was chosen by ωB97M-V, allowing for outer waters, and so needn't be its lowest without them, or in another method. Against 184 pKa values of complexes and oxoacids that were measured, or follow from measured constants, ωB97M-V's values with no outer waters were 3.7 powers of ten off on average (61% of their mean size), with a mean error of −1.6. The other methods' average misses were: PBE0-D3(BJ) 3.7, r²SCAN-D4 3.6, LC-ωPBE-D3(BJ) 3.8, CCSD(T) 4.3 (on 98). Between like-charged cases that differ only in the ion or the ligand, the 1583 changes were off by 91% of their measured mean size, and 87% of the 1256 of a power of ten or more had the right sign. Within one oxidation state, the 564 changes were off by 118% of their measured mean size, and 85% of the 363 of a power of ten or more had the right sign. The check of ωB97M-V, whose marks were 2 powers of ten, 50% and 85%, was missed. "], "members": [{"member": "malonate", "note": "[Pd(C₃H₂O₄)(H₂O)₂] ⇌ [Pd(C₃H₂O₄)(OH)(H₂O)]⁻ + H⁺.", "ωB97M-V": 4.2, "PBE0-D3(BJ)": 6.7, "r²SCAN-D4": 5.1, "LC-ωPBE-D3(BJ)": 7.0, "CCSD(T)": 6.6}, {"member": "oxalate", "note": "[Pd(C₂O₄)(H₂O)₂] ⇌ [Pd(C₂O₄)(OH)(H₂O)]⁻ + H⁺.", "ωB97M-V": 4.3, "PBE0-D3(BJ)": 6.6, "r²SCAN-D4": 5.1, "LC-ωPBE-D3(BJ)": 7.0, "CCSD(T)": 6.9}, {"member": "sulfate", "note": "[Pd(SO₄)(H₂O)₃] ⇌ [Pd(SO₄)(OH)(H₂O)₂]⁻ + H⁺.", "ωB97M-V": 2.2, "PBE0-D3(BJ)": 4.6, "r²SCAN-D4": 2.9, "LC-ωPBE-D3(BJ)": 5.1, "CCSD(T)": 4.0}], "agreement": {"margin": 0.5, "all methods": {"on_each_member's_sign": {"agree": 3, "disagree": 0}, "on_each_pair's_order": {"agree": 2, "disagree": 0, "too_close_to_tell": 1}}, "PBE0-D3(BJ) against ωB97M-V": {"on_each_member's_sign": {"agree": 3, "disagree": 0}, "on_each_pair's_order": {"agree": 2, "disagree": 0, "too_close_to_tell": 1}, "mean_difference": 2.4, "mean_absolute_difference_as_percent_of_the_mean_size": 67.3, "mean_absolute_difference_in_changes_between_members_as_percent_of_their_mean_size": 9.5}, "r²SCAN-D4 against ωB97M-V": {"on_each_member's_sign": {"agree": 3, "disagree": 0}, "on_each_pair's_order": {"agree": 2, "disagree": 0, "too_close_to_tell": 1}, "mean_difference": 0.8, "mean_absolute_difference_as_percent_of_the_mean_size": 22.4, "mean_absolute_difference_in_changes_between_members_as_percent_of_their_mean_size": 9.5}, "LC-ωPBE-D3(BJ) against ωB97M-V": {"on_each_member's_sign": {"agree": 3, "disagree": 0}, "on_each_pair's_order": {"agree": 2, "disagree": 0, "too_close_to_tell": 1}, "mean_difference": 2.8, "mean_absolute_difference_as_percent_of_the_mean_size": 78.5, "mean_absolute_difference_in_changes_between_members_as_percent_of_their_mean_size": 9.5}, "CCSD(T) against ωB97M-V": {"on_each_member's_sign": {"agree": 3, "disagree": 0}, "on_each_pair's_order": {"agree": 2, "disagree": 0, "too_close_to_tell": 1}, "mean_difference": 2.27, "mean_absolute_difference_as_percent_of_the_mean_size": 63.6, "mean_absolute_difference_in_changes_between_members_as_percent_of_their_mean_size": 38.1}}}]}